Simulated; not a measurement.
{"formula": "C5H18Cl3N5O3RuS", "space_group": "P2_1", "property": "relaxed structure and formation energy", "method": {"name": "r²SCAN+rVV10", "program": "dft", "known_error": "On molecular and organic crystals with hydrogen in our tests, none with a Hubbard U, it put 14 formation energies 0.1 eV per atom below their measured enthalpies, and made volumes 5% too small, on average. Its competing phases and elements may have used any of our builds. Put on one zero, their energies agreed within 0.13 meV per atom in nine of ten, but about one magnetic run in fifty ended in another state."}, "notes": ["The hull is built from a list of measured and predicted phases of these elements, in the same method. Most of those were relaxed by a learned potential and then loosely by DFT, which in a few left the potential's cell as it was.", "In our tests the cohesive energies of 22 transition metals missed by 0.4 eV per atom on average, and a compound carries its elements' errors in proportion.", "The formation energy leaves out zero-point energy, which matters with so much hydrogen, and in our tests those of compounds rich in N–H bonds lay 0.06 to 0.19 eV per atom below their measured enthalpies.", "The cohesive energy is relative to free atoms, and not to free molecules.", "An organic compound can lie far above the hull and still keep, since its bonds change only over high barriers.", "The groups are judged by their atoms' distances, and leave out bonds to metals.", "A label such as C1 counts that element's sites, in the structure's order.", "Our list of phases has no other structure of this formula, so none was compared.", "In a crystal of molecules, the gap in r²SCAN+rVV10 was typically 35 to 45% narrower than by G₀W₀ in our tests."], "structure": {"cell": {"a": 7.039, "b": 10.532, "c": 9.916, "beta": 91.88}, "sites": [["Ru", "2a", 0.2154, -0.0004, 0.3117], ["C", "2a", 0.2953, 0.9359, 0.0203], ["C", "2a", 0.3832, 0.9341, 0.8979], ["C", "2a", 0.3887, 0.5813, 0.0078], ["C", "2a", 0.4536, 0.5063, 0.1146], ["C", "2a", 0.4856, 0.577, 0.889], ["O", "2a", 0.1089, 0.4242, 0.4955], ["O", "2a", 0.1205, 0.0721, 0.6094], ["O", "2a", 0.3793, 0.2558, 0.7431], ["N", "2a", 0.0336, 0.5322, 0.8086], ["N", "2a", 0.193, 0.8003, 0.2844], ["N", "2a", 0.2534, 0.2002, 0.3199], ["N", "2a", 0.3605, 0.0039, 0.1268], ["N", "2a", 0.4815, 0.9666, 0.4128], ["H", "2a", -0.0006, 0.5898, 0.8876], ["H", "2a", 0.0906, 0.7712, 0.2156], ["H", "2a", 0.1309, 0.581, 0.7546], ["H", "2a", 0.0959, 0.4522, 0.8482], ["H", "2a", 0.1603, 0.2468, 0.3791], ["H", "2a", 0.1667, 0.8809, 0.0324], ["H", "2a", 0.1683, 0.7555, 0.3736], ["H", "2a", 0.3212, 0.7662, 0.2549], ["H", "2a", 0.2636, 0.6404, 0.0159], ["H", "2a", 0.3105, 0.2553, 0.8275], ["H", "2a", 0.3869, 0.2266, 0.3529], ["H", "2a", 0.2323, 0.2375, 0.2251], ["H", "2a", 0.3096, 0.195, 0.6872], ["H", "2a", 0.3251, 0.8778, 0.8147], ["H", "2a", 0.4395, 0.4044, 0.6422], ["H", "2a", 0.4372, 0.6331, 0.8028], ["H", "2a", 0.4629, 0.923, 0.5031], ["H", "2a", 0.563, 0.0456, 0.4308], ["S", "2a", 0.0655, 0.9968, 0.4909], ["Cl", "2a", 0.1205, 0.2586, 0.9895], ["Cl", "2a", 0.2627, 0.7342, 0.6047], ["Cl", "2a", 0.3294, 0.501, 0.2605]], "relaxed_in": "r²SCAN+rVV10", "before_relaxation": {"source": "a measured one from the Crystallography Open Database", "space_group": "P2_1", "cell": {"a": 7.13, "b": 10.625, "c": 9.959, "beta": 91.68}, "sites": [["Ru", "2a", 0.2132, 0, 0.3099], ["C", "2a", 0.2953, 0.9375, 0.0185], ["C", "2a", 0.3823, 0.9342, 0.8986], ["C", "2a", 0.3907, 0.5804, 0.0079], ["C", "2a", 0.4548, 0.5059, 0.1135], ["C", "2a", 0.4875, 0.5764, 0.8902], ["O", "2a", 0.1061, 0.4249, 0.4975], ["O", "2a", 0.1193, 0.0718, 0.6056], ["O", "2a", 0.3792, 0.2582, 0.7443], ["N", "2a", 0.0325, 0.5322, 0.8097], ["N", "2a", 0.1918, 0.8029, 0.2849], ["N", "2a", 0.248, 0.1992, 0.3168], ["N", "2a", 0.3573, 0.0032, 0.1264], ["N", "2a", 0.4755, 0.9686, 0.4117], ["H", "2a", 0.0019, 0.5376, 0.8976], ["H", "2a", 0.0686, 0.7805, 0.2782], ["H", "2a", 0.0871, 0.6054, 0.7839], ["H", "2a", 0.1141, 0.4673, 0.799], ["H", "2a", 0.1334, 0.2369, 0.3149], ["H", "2a", 0.1832, 0.8901, 0.0265], ["H", "2a", 0.2472, 0.7636, 0.3569], ["H", "2a", 0.2503, 0.7796, 0.2088], ["H", "2a", 0.2835, 0.6326, 0.0162], ["H", "2a", 0.31, 0.2682, 0.812], ["H", "2a", 0.312, 0.2208, 0.3937], ["H", "2a", 0.3134, 0.2248, 0.2446], ["H", "2a", 0.333, 0.1952, 0.707], ["H", "2a", 0.3339, 0.8851, 0.8258], ["H", "2a", 0.4317, 0.4662, 0.6491], ["H", "2a", 0.4443, 0.6271, 0.8171], ["H", "2a", 0.472, 0.894, 0.4565], ["H", "2a", 0.4985, 0.0321, 0.4712], ["S", "2a", 0.0635, 0.9971, 0.4891], ["Cl", "2a", 0.1147, 0.2577, 0.9885], ["Cl", "2a", 0.267, 0.7331, 0.6053], ["Cl", "2a", 0.3307, 0.5012, 0.2597]]}}, "values": {"formation_energy_eV_per_atom": -0.509, "energy_above_hull_meV_per_atom": 160, "cohesive_energy_eV_per_atom": 4.03, "band_gap_eV": 2.14, "gap_is_direct": true, "least_direct_gap_eV": 2.14, "density_g_per_cm3": 1.97, "volume_Å3_per_atom": 10.2, "magnetic_order": "none", "covalent_groups_of_non_metals_per_formula_unit": {"C5H4ClN": 1, "SO2": 1, "H2O": 1, "NH3": 4}, "dimensions_of_bonding": 0, "is_polar": true, "nearest_neighbours_Å": {"O–H": 0.97, "N–H": 1.02, "C–H": 1.08, "C–N": 1.34, "C–C": 1.38, "O–S": 1.46, "C–Cl": 1.72, "Ru–S": 2.1, "H–Cl": 2.12}, "neighbours": {"Ru": "1 S at 2.10 Å and 5 N (3 at 2.12 and 2 at 2.13 Å) [RuSN₅ octahedron, angles 86 to 93°]", "C1 and C5": "1 H at 1.08 to 1.09 Å, 1 N at 1.34 Å and 1 C at 1.38 Å (N–C–C 123°)", "C2 and C3": "1 H at 1.08 Å and 2 C at 1.38 to 1.39 Å (C–C–C 118°)", "C4": "2 C at 1.39 Å (120° apart) and 1 Cl at 1.72 Å", "O1 and O2": "1 S at 1.46 Å", "O3": "2 H at 0.97 and 0.98 Å (103° apart)", "N1, N2, N3 and N5": "3 H at 1.02 to 1.03 Å and 1 Ru at 2.12 to 2.13 Å", "N4": "2 C at 1.34 Å (118° apart) and 1 Ru at 2.13 Å", "H1, H2, H3, H4, H7, H11, H12 and H18": "1 N at 1.02 to 1.03 Å, facing 1 Cl at 2.33 to 2.49 Å (N–H···Cl 146 to 163°)", "H5 and H8": "1 N at 1.02 Å, facing 1 O at 2.11 to 2.23 Å (N–H···O 145 to 155°)", "H6, H9, H14 and H16": "1 C at 1.08 to 1.09 Å", "H10": "1 O at 0.98 Å, facing 1 Cl at 2.12 Å (O–H···Cl 170°)", "H13": "1 O at 0.97 Å, facing 1 O at 1.99 Å (O–H···O 166°)", "H15": "1 N at 1.03 Å, facing 1 O at 1.91 Å (N–H···O 159°)", "H17": "1 N at 1.02 Å, facing 1 Cl at 2.65 Å (N–H···Cl 139°)", "S": "2 O at 1.46 Å (114° apart) and 1 Ru at 2.10 Å", "Cl1": "1 H at 2.12 Å", "Cl2": "3 H (1 at 2.37, 1 at 2.38 and 1 at 2.40 Å)", "Cl3": "1 C at 1.72 Å"}, "lowest_mixture_of_other_formulas": [{"formula": "NH4Cl", "space_group": "P-43m", "share_of_atoms": 0.5, "formation_energy_eV_per_atom": -0.706, "structure_is_from": "the Materials Project"}, {"formula": "NH4HCO3", "space_group": "Pccn", "share_of_atoms": 0.208, "formation_energy_eV_per_atom": -0.965, "structure_is_from": "the Materials Project"}, {"formula": "NH4CH2O2N", "space_group": "Ibam", "share_of_atoms": 0.115, "formation_energy_eV_per_atom": -0.731, "structure_is_from": "the Materials Project"}, {"formula": "C", "share_of_atoms": 0.108}, {"formula": "RuS2", "space_group": "Pa-3", "share_of_atoms": 0.042, "formation_energy_eV_per_atom": -0.74, "structure_is_from": "the Materials Project"}, {"formula": "N2", "space_group": "P4_2/mnm", "share_of_atoms": 0.014, "formation_energy_eV_per_atom": -0.047, "structure_is_from": "the Materials Project"}, {"formula": "Ru", "share_of_atoms": 0.014}], "energy_above_that_mixture_meV_per_atom": 160}, "measured": ["Measured at 100 K: a = 7.130 Å, b = 10.625 Å, c = 9.959 Å and β = 91.68° (Sylvester et al., Journal of the American Chemical Society, 2012; COD 4118303). The relaxed volume is 2.6% smaller. In the measured cell, the relaxed fractional coordinates put every atom but H within 0.05 Å of its measured place, and every H within 0.69 Å. A measured place of H is often rough, above all where it was found with X-rays, which hardly see H and put it too near the atom that it is bonded to.", "Measured: volume 10.47 Å³/atom (100 K, diffraction)."], "notes_on_the_results": {"notes": ["DFT reaches this structure both by itself and after a learned potential has taken the relaxation's first steps. No distortion of lower symmetry was looked for, except any that an order of spins or orbitals brings, so the crystal may be unstable against one.", "The strongest bonds, judged by their lengths, form separate RuC₅O₂N₅H₁₆SCl and H₂O groups and single Cl atoms, and the shortest contact between those is O–H at 1.91 Å. Between atoms other than H it is O–N at 2.89 Å.", "The formation energy is relative to hcp Ru, graphite, O₂ molecules, N₂ molecules, H₂ molecules, orthorhombic S₈ and Cl₂ molecules.", "The relaxed crystal is itself among the listed phases, and the Materials Project or the COD lists a sample in its space group.", "No moments survive from a start with parallel spins.", "The band gap is direct, at Γ. The valence bands are as high at the zone-boundary point k = (0.5, 0, 0), to within 0.01 eV. Here k is in the reciprocal axes of the conventional cell."]}, "run_times": {"relaxation_and_ground_state": ["The learned potential PET-MAD, first guess at the structure, which DFT may not use (72 atoms): 88 s on 4 vCPUs (AMD EPYC).", "r²SCAN+rVV10 single point, 2 runs (72 atoms, 16 k-points, spin-polarised): 28 to 33 s each on 16 vCPUs (AMD EPYC).", "r²SCAN+rVV10 relaxation, 4 runs (72 atoms): from 20 s (12 k-points, 6 steps) to 65 s (12 k-points, 9 steps) on 16 vCPUs, summing to 2.5 min.", "r²SCAN+rVV10 single point with band energies, 2 runs (72 atoms, 16 k-points): 31 s (bands at 18 k-points) and 73 s (bands at 60 k-points) on 16 vCPUs (Intel Xeon).", "Together these used 90 vCPU-minutes."]}}